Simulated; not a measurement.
{"formula": "Ba2YGaTe5", "space_group": "Cmc2_1", "property": "refractive index and optical absorption", "method": {"name": "r²SCAN+rVV10 by independent particles, moved to HSE06's gap, without excitons, local fields, phonons or spin–orbit coupling", "program": "dft", "known_error": "In our tests on 54 crystals with direct gaps over 1.2 eV, it missed the refractive index measured below the gap by 3% on average, while Abbe numbers were about a quarter too high, and absorption near the edge was often only half the measured."}, "notes": ["If p, d or f levels of Te form a band edge, spin–orbit coupling mixes them, which can brighten a weak or forbidden transition, though not one that parity forbids.", "The onsets share the error of HSE06's gap. In our tests on 150 semiconductors to which it gave 1 to 4 eV, HSE06 missed the measured gap by 0.3 eV on average, and was up to about 1 eV too narrow in ionic ones.", "The remaining notes are on the crystal's structure and ground state.", "Without spin–orbit coupling, a narrow gap in r²SCAN+rVV10 of a compound of Sb, Te, Hg or Tl can be too wide as well as too narrow.", "With spin–orbit coupling a gap in r²SCAN+rVV10 is usually too narrow, so it needn't be nearer the real one than the gap without."], "caution": "Some of these results are doubtful; see the notes after them.", "structure": {"cell": {"a": 4.467, "b": 20.16, "c": 14.149}, "sites": [["Ba", "4a", 0, 0.1215, 0], ["Ba", "4a", 0, 0.1268, 0.3612], ["Y", "4a", 0, 0.204, 0.6625], ["Ga", "4a", 0, 0.4405, 0.2609], ["Te", "4a", 0, 0.0439, 0.653], ["Te", "4a", 0, 0.2969, 0.0175], ["Te", "4a", 0, 0.3126, 0.3168], ["Te", "4a", 0, 0.3518, 0.6795], ["Te", "4a", 0, 0.4984, 0.9207]], "relaxed_in": "r²SCAN+rVV10", "starting_structure": "a measured one from the Crystallography Open Database"}, "values": {"refractive_index_at_long_wavelengths": 2.75, "electronic_permittivity": 7.54, "refractive_index_at_589_nm": 2.97, "refractive_index_at_589_nm_by_polarisation": {"along a": 3.08, "along b": 2.89, "along c": 2.93}, "birefringence_at_long_wavelengths": 0.131, "birefringence_at_589_nm": 0.192, "abbe_number": null, "onset_of_direct_absorption_at_1_per_μm_eV": 1.23, "onset_above_band_gap_eV": 0.15, "onset_of_direct_absorption_at_10_per_μm_eV": 2.74, "direct_absorption_at_589_nm_per_μm": 4.8, "efficiency_of_an_ideal_solar_cell_0.5_μm_thick_by_direct_absorption_percent": 27.5}, "ground_state": {"method": "r²SCAN+rVV10", "program": "dft", "energy_above_hull_meV_per_atom": 0, "magnetic_order": "none"}, "notes_on_the_results": {"notes": ["Every transition is moved up by 0.38 eV, which makes the least direct gap 1.08 eV, as in HSE06. That is also its band gap.", "The transition across r²SCAN+rVV10's least direct gap, at Γ, is weak: its Kane energy 2|p|²/m is 0.37 eV, as a mean over polarisations (0.00 along a, 1.1 along b and 0.00 along c). The first transition at that point whose mean Kane energy is 1 eV or more lies 1.24 eV higher.", "The polarisations' onsets lie close together: their spread, from where one reaches 1 per μm to where all do, is 0.04 eV.", "Up to 8 eV, the mean ε₂, smoothed, has peaks of 9.9 at 3.9 eV and 11 at 5.4 eV.", "Light of 589 nm lies above the direct gap, so the index there is the real part of a complex one, which we haven't tested and which can change fast with the wavelength. The mean index rises by 0.2105 from 656 to 486 nm, for an Abbe number of 9.3, which doesn't count, since the crystal absorbs at or near those wavelengths.", "Sunlight (AM1.5G) offers 44.5 mA/cm² above the band gap of 1.08 eV, of which a film 500 nm thick on a mirror, with no reflection at its front, absorbs 38.1. With only the radiative loss of a perfect absorber with that gap, a film's efficiency would be 27.5%.", "Spin–orbit coupling, which is left out, narrows the least direct gap by 0.26 eV, and may move the onsets by as much. The absorption at 589 nm could then be much stronger."]}, "run_times": {"this_property": ["HSE06 single point with band energies (18 atoms, 24 k-points, bands at 1 k-point): 47 s on 32 vCPUs (AMD EPYC).", "r²SCAN+rVV10 single point with independent-particle optics, 2 runs (18 atoms, 81 k-points): 34 s (1 k-point for the optics, 61 empty bands) and 16 min (138 empty bands) on 16 vCPUs.", "Together these used 4.8 vCPU-hours."]}}